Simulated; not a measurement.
{"property": "capture of carriers at a defect's level", "host": "hafnon, HfSiO₄", "formula": "HfSiO4", "space_group": "I4_1/amd", "defect": "Fe on a site of Hf", "symbol": "Fe_Hf", "level": "(0/-1)", "series": ["Capture at the levels of Fe_Hf in hafnon, HfSiO₄", "Capture at the (0/-1) level of Fe_Hf in hafnon, HfSiO₄, alone and with a neighbouring defect", "Capture at the (0/-1) level of defects on a site of Hf in hafnon, HfSiO₄", "Capture at the (0/-1) level of Fe on a cation's site, in several hosts"], "method": "Every value is calculated by DFT, and not measured, in our plane-wave PAW DFT code. Each is under its method's name: the screened hybrid HSE06; DD-r²SCAN, which is r²SCAN with a share of 1/ε∞ = 0.269 of unscreened exact exchange; the middle-range hybrid HISS; or plain r²SCAN, whose gap is too narrow. The cell has 180 sites, on r²SCAN's lattice, with one mean-value k-point and smooth cutoffs centred on 510 eV (HSE06 and HISS) and 540 eV (DD-r²SCAN and r²SCAN). Each charge's start came from a search of many sites, shapes and spins in r²SCAN and HSE06. HSE06 relaxed those starts. To find two states that a downhill path joins, one charge's structure is then given the other charge and relaxed. Each method relaxed both states at those spins, and followed each along the line through the minima, with closed shells kept unpolarised. Lower electronic states were searched for at both minima's structures, and not at the other points. The points take a looser SCF tolerance than the default, which moved a test's energy by under 0.2 meV. Where the carrier leaves its orbital on the defect, the difference of the two curves is extended as a straight line. Levels have Kumagai and Oba's correction (Phys. Rev. B 89, 195205), and count from that method's own band edges. The ions beyond the cell are added, as a second vibration that a point charge displaces, to the relaxation energies, Huang–Rhys factors, light, barriers and cross-sections. Cross-sections follow Alkauskas, Yan and Van de Walle (Phys. Rev. B 90, 075202), on each method's anharmonic curves. All take HSE06's electron–phonon coupling with the bands within 26 meV of the edge, uncorrected for the cell's charge, and a point charge's Sommerfeld factor at HSE06's harmonic mean mass. That analysis is by our own code. There is no spin–orbit coupling, dispersion term, vibrational entropy or narrowing of the gap by vibrations.", "lab_check": {"result": "This kind missed most of the marks that were set before it was compared with measurements. Only its levels passed. The figures are HSE06's, mostly for Si, Ge and GaN, and no gate oxide or silicon nitride was checked.", "levels": "Passed in HSE06 and DD-r²SCAN, and missed in the other two. 55 of 57 were found, and missed by 0.13 eV on average (10% of the gap), and by up to 0.67. DD-r²SCAN's missed by 0.13, HISS's by 0.18 and r²SCAN's by 0.28. Differences within a host missed by 0.14 eV, which is 90% of their mean size, though those over 0.2 eV had the right sign in 93% of pairs. The only three in oxides (Ga₂O₃ and ZnO) were all about 0.4 eV too shallow (34 to 71% of their depth). HSE06's gaps of GaN and AlN are 8% too narrow, and the other hybrids' 5 to 16% too wide. Oxides' gaps may be further off.", "relaxation_energies": "Missed. 20 were too large by 0.17 eV on average (53% of the measured mean), as an offset and not a factor, and the other hybrids' were larger still. In GaN about 0.07 eV of that comes from how the measured ones are defined. Changes within a host were good to 28%, and those over 0.1 eV had the right sign in 96% of pairs. Ten phonon energies were 37% too low, largely as they leave out the ions beyond the cell.", "light": "Missed. All 16 energies were too low, by 0.45 eV on average (17%; DD-r²SCAN's missed by 12% and HISS's by 11%) and by up to 1.3 in ZnO, though changes over 0.2 eV within a host all had the right sign. Ten widths in GaN were within 11% on average, but their order was unreliable.", "cross_sections": "Missed badly. 30 of 44 got a value. The 16 that release under three times their relaxation energy were off by a median factor of 10, and by up to 10⁵. The other 14 were off by a median factor of about 6,000, and by up to 10¹⁰ or more, nearly all too low, as were all 7 at attractive centres.", "barriers": "Missed. The cross-sections' own had a value for only 11, which missed by 0.02 eV on average, or as much as their size. Of the 16 classical barriers on the curves, 8 were under 0.1 eV, and the rest were 0.12 to 2.3 eV. So a high barrier or a small cross-section here doesn't show that the real capture is slow."}, "known_error": "A random sample, of 69 levels of 25 defects, was repeated in HSE06 in a cell about twice as large, at one k-point. In gaps over 2 eV the levels moved by 0.3% of the gap on average, the relaxation energies by 1.5% of their mean and the barriers by 5% of theirs. In narrower gaps those were 1.3%, 7% and 27%, the last mostly in a few cases. Cross-sections typically moved under twofold, but at worst by over 10⁵ (in Ge). By the later, fuller set of those repeats, about one in nine distances between the minima, and one in seven Huang–Rhys factors, moved by 10% or more. Searching 26 crossings in all coordinates changed their barriers by about 20% of their mean, and lowered 5 by over 0.1 eV. In a small cell, VASP's HSE06 repeated 172 sums of the two relaxation energies to 0.3% of their mean in the wider gaps, and to 0.5% in the narrower. In one more it ended in another electronic state, and was 55% higher. A barrier that rests on an extended curve is rough. Searching 47 defects again, with three times the random moves, found a state that was over 0.1 eV lower at 5 of their 154 stable charges (3%), all in oxides.", "definitions": "Q is the mass-weighted distance along the straight line from the higher charge's minimum (x = 0) to the lower's (x = 1). A charge's relaxation energy is its energy at the other's structure above its own minimum. Its phonon energy is from the cell's curvature along Q about that minimum, and its Huang–Rhys factor counts the phonons in its relaxation. A barrier on the curves is the least classical energy at which the two states meet, with the carrier at its band's edge. Tunnelling or a crossing off the line can make a real activation energy far lower, and a repulsive centre's field adds to it. Marcus's is (released − λ)²/4λ, for the mean relaxation energy λ, where the two are within twofold. A capture is inverted if it releases more than the final charge's relaxation energy. Light's energies are vertical ones, between the level and that band's edge. They're given where they lie in the gap and both charges keep the carrier on the defect, and don't show that it glows. A width is at half height, for a Gaussian. It takes one vibration along the line for all those in the cell, and so is narrower than they would give wherever soft and stiff ones both take part. A cross-section is for direct capture by many phonons alone, into one final structure, and is the coefficient over √(3kT/m), with the density-of-states mass. It leaves out capture through excited or hydrogen-like states, other vibrations, Auger capture and light, so a real one can be far larger. The carrier is taken to be in its band, though many oxides trap holes by themselves. A host's atom between the sites, with an empty site beside it, has sometimes just swung aside by about 1 Å, with its bonds whole. A small v is a vacancy.", "notes_with_values_in_HSE06_unless_they_name_another_method": ["Some of these results are doubtful; see the notes after them."], "band_gap_eV": {"HSE06": 7.24, "DD-r²SCAN": 8.59, "HISS": 8.21, "r²SCAN": 5.99}, "level_above_valence_band_eV": {"HSE06": 0.64, "DD-r²SCAN": 1.39, "HISS": 1.17, "r²SCAN": 0.12}, "distance_between_the_minima_u½Å": {"HSE06": 3.11, "DD-r²SCAN": 3.3, "HISS": 3.35, "r²SCAN": 0.54}, "longest_move_of_an_atom_Å": {"HSE06": 0.28, "DD-r²SCAN": 0.26, "HISS": 0.26, "r²SCAN": 0.02}, "part_of_each_relaxation_energy_from_ions_beyond_the_cell_eV": 0.31, "states": [{"charge": 0, "net_spin_μB": 6, "structure_in_HSE06": "One Fe lies on an 8-fold site of Hf, with 7 O at 1.99 to 2.39 Å.", "relaxation_is_a_rough_one_from_an_extended_curve_in": "HSE06, DD-r²SCAN, HISS and r²SCAN", "relaxation_energy_eV": {"HSE06": 0.92, "DD-r²SCAN": 1.32, "HISS": 1.45, "r²SCAN": 0.34}, "phonon_energy_meV": {"HSE06": 29, "DD-r²SCAN": 32, "HISS": 32, "r²SCAN": 31}, "Huang_Rhys_factor": {"HSE06": 24.0, "DD-r²SCAN": 35.0, "HISS": 39.0, "r²SCAN": 4.4}}, {"charge": -1, "net_spin_μB": 5, "structure_in_HSE06": "One Fe lies on an 8-fold site of Hf, with 8 O at 2.07 to 2.32 Å.", "relaxation_energy_eV": {"HSE06": 1.37, "DD-r²SCAN": 1.55, "HISS": 1.61, "r²SCAN": 0.35}, "phonon_energy_meV": {"HSE06": 31, "DD-r²SCAN": 32, "HISS": 32, "r²SCAN": 38}, "Huang_Rhys_factor": {"HSE06": 37.0, "DD-r²SCAN": 42.0, "HISS": 44.0, "r²SCAN": 4.5}}], "electron_capture": {"reaction": "Fe_Hf(0) + e⁻ → Fe_Hf(-1)", "centre": "neutral", "energy_released_eV": {"HSE06": 6.6, "DD-r²SCAN": 7.2, "HISS": 7.04, "r²SCAN": 5.87}, "barrier_rests_on_an_extended_curve_in": "HSE06 and r²SCAN", "barrier_on_the_curves_eV": {"HSE06": "over 2.5", "DD-r²SCAN": "over 2.5", "HISS": "over 2.5", "r²SCAN": "over 2.5"}, "Marcus's_barrier_eV": {"HSE06": "over 2.5", "DD-r²SCAN": "over 2.5", "HISS": "over 2.5", "r²SCAN": "over 2.5"}, "emitted_light_eV": {"HSE06": 5.22, "DD-r²SCAN": 5.65, "HISS": 5.43, "r²SCAN": 5.51}, "its_width_at_0_K_eV": {"HSE06": 0.59, "DD-r²SCAN": 0.6, "HISS": 0.61, "r²SCAN": 0.42}, "doubts_on_the_cross_section": "In HSE06 the capture releases over three times its relaxation energy, where one vibration gives far too little, and other routes usually take over.", "direct_multiphonon_cross_section_at_300_K_cm²": {"HSE06": "under 1e-24", "DD-r²SCAN": "under 1e-24", "HISS": "under 1e-24"}, "in_HSE06": {"coupling_eV_per_u½Å": 0.015, "coupling_taken_at": "Fe_Hf(0)", "Sommerfeld_factor_at_300_K": 1.0}}, "hole_capture": {"reaction": "Fe_Hf(-1) + h⁺ → Fe_Hf(0)", "centre": "attractive", "energy_released_eV": {"HSE06": 0.64, "DD-r²SCAN": 1.39, "HISS": 1.17, "r²SCAN": 0.12}, "barrier_rests_on_an_extended_curve_in": "HSE06, DD-r²SCAN, HISS and r²SCAN", "barrier_on_the_curves_eV": {"HSE06": 0.03, "DD-r²SCAN": 0.0, "HISS": 0.02, "r²SCAN": 0.04}, "Marcus's_barrier_eV": {"HSE06": 0.06, "DD-r²SCAN": 0.0, "HISS": 0.02, "r²SCAN": 0.04}, "absorbed_light_that_frees_the_carrier_eV": {"HSE06": 2.02, "DD-r²SCAN": 2.94, "HISS": 2.78, "r²SCAN": 0.48}, "doubts_on_the_cross_section": "A value over 1.2e-14 cm² passes what s-wave scattering allows at 300 K, so it only shows that the capture is very fast.", "direct_multiphonon_cross_section_at_300_K_cm²": {"HSE06": 5.3e-14, "DD-r²SCAN": 1.2e-13, "HISS": 6.5e-14}, "its_range_among_the_hybrids_in_decades": 0.4, "in_HSE06": {"coupling_eV_per_u½Å": 0.011, "coupling_taken_at": "Fe_Hf(0)", "Sommerfeld_factor_at_300_K": 21.0, "coefficient_at_300_K_cm³_per_s": 3.3e-07, "cross_section_cm²": {"150 K": 1.1e-13, "450 K": 3.6e-14}, "its_activation_energy_near_300_K_eV": -0.03}}, "agreement_between_methods": {"the_level_lies": {"in the gap's lower half": "HSE06, DD-r²SCAN, HISS and r²SCAN"}, "the_lower_barrier_on_the_curves_is": {"the hole's": "HSE06, DD-r²SCAN, HISS and r²SCAN"}, "the_electron's_capture_is": {"inverted": "HSE06, DD-r²SCAN, HISS and r²SCAN"}, "the_hole's_capture_is": {"not inverted": "HSE06, HISS and r²SCAN", "inverted": "DD-r²SCAN"}, "range_of_λ_among_the_hybrids_as_percent_of_its_mean": 28}, "atoms_in_HSE06": {"orbital_that_takes_the_carrier": "By Löwdin's projections at x = 0.5 and one k-point, which can make like atoms differ, it has 47% on O8 (mostly p), 11% on O7 (mostly p) and 9% on O9 (mostly p), and 5% on the half of the atoms that is furthest from the defect.", "bonds_and_near_distances_that_change_most_Å_from_0_to_-1": ["O8–Fe1 2.798 → 2.318", "O5–Fe1 2.121 → 2.320", "O6–Fe1 2.132 → 2.320", "O8–Hf1 2.150 → 2.062", "O1–Fe1 1.990 → 2.073", "Hf1–O10 2.075 → 2.156"], "columns": "atom | place at x = 0, in Å from the defect's middle | move to x = 1, in Å | moments at x = 0 and 1, in μB | Bader charges likewise", "nearest_atoms": ["Fe1 | 0.00 0.00 0.00 | -0.01 -0.09 0.22 | 4.30 4.31 | 2.04 2.06", "O1 | -0.01 1.98 -0.20 | 0.00 -0.03 0.02 | 0.10 0.08 | -1.51 -1.52", "O2 | 2.01 -0.09 0.60 | 0.02 0.00 0.02 | 0.08 0.08 | -1.52 -1.52", "O3 | -2.01 -0.11 0.62 | -0.04 0.03 0.00 | 0.09 0.08 | -1.52 -1.52", "O4 | -0.01 -2.10 -0.11 | 0.00 -0.02 -0.06 | 0.10 0.08 | -1.51 -1.52", "O5 | 1.21 -0.07 -1.74 | 0.02 -0.01 0.00 | 0.10 0.06 | -1.51 -1.53", "O6 | -1.23 -0.07 -1.74 | -0.02 -0.02 0.00 | 0.10 0.06 | -1.51 -1.53", "O7 | -0.02 1.08 2.14 | 0.01 0.07 0.05 | 0.11 0.06 | -1.51 -1.53", "O8 | 0.13 -1.42 2.41 | -0.14 0.10 -0.22 | 0.67 0.06 | -1.03 -1.53", "Hf1 | -0.02 -3.44 1.69 | 0.01 0.11 0.01 | 0.00 0.01 | 2.84 2.85", "O9 | 1.17 -3.32 3.62 | 0.03 -0.07 0.02 | 0.13 0.00 | -1.46 -1.54", "O10 | 0.00 -5.47 2.12 | -0.01 0.03 0.00 | 0.00 0.00 | -1.53 -1.54"]}, "curves_in_HSE06": {"columns": "x | Q in u½Å | the cell's energy in eV above its own minimum, of Fe_Hf(0) | of Fe_Hf(-1). Brackets mark a point that the curve leaves out, as one charge's electrons are changing their state there or before it, and a dash one that wasn't obtained.", "points": ["-1.44 | -4.47 | 2.617 | (6.736)", "-1.08 | -3.36 | 1.415 | 4.829", "-0.73 | -2.28 | 0.618 | 3.282", "-0.40 | -1.23 | 0.172 | 2.105", "0.00 | 0.00 | 0.000 | 1.069", "0.25 | 0.78 | 0.058 | 0.602", "0.50 | 1.55 | 0.207 | 0.269", "0.75 | 2.33 | 0.386 | 0.068", "1.00 | 3.11 | (0.464) | 0.000", "1.36 | 4.22 | (0.617) | 0.153", "1.70 | 5.29 | (1.070) | 0.636", "2.01 | 6.24 | – | 1.457", "2.29 | 7.10 | – | 2.677"]}, "host_crystal": {"primitive_cell_Å": ["3.2906 3.2906 2.9854", "-3.2906 -3.2906 2.9854", "3.2906 -3.2906 -2.9854"], "supercell_matrix": [[3, 1, 1], [-1, 0, 2], [-2, -3, -2]], "nearest_image_Å": 13.7, "means_over_directions_in_r²SCAN": {"optical_permittivity": 3.72, "static_permittivity": 11.6, "mean_longitudinal_optical_phonon_meV": 95}, "masses_of_one_band_and_valley_in_HSE06": {"electron": {"density_of_states": 6.1, "harmonic_mean": 2.6}, "hole": {"density_of_states": 3.6, "harmonic_mean": 2.3}}}, "notes_on_the_results": {"notes_with_values_in_HSE06_unless_they_name_another_method": ["In the search for starts Fe_Hf(0) had another spin within 0.1 eV, so its spin is undecided.", "In r²SCAN an atom ended over 0.25 Å from its start, so the values are for another structure than HSE06's."]}, "run_times": ["HSE06 relaxation and search for lower electronic states in our DFT code, 3 runs (180 atoms): 34 to 47 s each on one H100.", "HSE06 in our DFT code: both charges' relaxations, the points of both curves, and the searches for lower electronic states (180 atoms): 329 s on one H100.", "HSE06 relaxation of the perfect supercell, and band edges in the primitive cell, in our DFT code (180 atoms): 23 s on one H200.", "HSE06 electron–phonon couplings with the band edges in our DFT code (180 atoms): 346 s on one H100.", "DD-r²SCAN in our DFT code: both charges' relaxations, the points of both curves, and the searches for lower electronic states (180 atoms): 468 s on one H100.", "DD-r²SCAN relaxation of the perfect supercell, and band edges in the primitive cell, in our DFT code (180 atoms): 21 s on one H200.", "HISS in our DFT code: both charges' relaxations, the points of both curves, and the searches for lower electronic states (180 atoms): 503 s on one H100.", "HISS relaxation of the perfect supercell, and band edges in the primitive cell, in our DFT code (180 atoms): 57 s on one H200.", "r²SCAN in our DFT code: both charges' relaxations, the points of both curves, and the searches for lower electronic states (180 atoms): 1,456 s on 32 vCPUs (AMD EPYC 9755).", "r²SCAN relaxation of the perfect supercell, and band edges in the primitive cell, in our DFT code (180 atoms): 29 s on 32 vCPUs (AMD EPYC)."]}